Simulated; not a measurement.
{"formula": "CaAl2S4", "space_group": "Cccm", "property": "band gap", "method": {"name": "HSE06, without phonons or spin–orbit coupling, but for the values that name the coupling", "program": "dft", "known_error": "In our tests on crystals other than halides to which it gave 4 to 6 eV, HSE06 missed 14 measured band gaps by 0.4 eV on average, nearly always too narrow, and 28 edges of absorption by as much, either way."}, "notes": ["HSE06's band edges were sought on its k-mesh, at points where the ground state's bands lie at or near their edges, and where its own levels pointed to a narrower gap. So a place that symmetry doesn't fix is usually taken from those bands, and is only rough.", "Coordinates of k are in the reciprocal axes of the conventional cell."], "caution": "The crystal's structure or ground state is in some doubt; see the notes after the results.", "values": {"band_gap_eV": 4.84, "gap_type": "indirect", "valence_top_at": "zone-boundary point k = (0, 0, 0.5)", "conduction_bottom_at": "near k = (0, 0, 0.17)", "least_direct_gap_eV": 4.88, "least_direct_gap_at": "near k = (0, 0, 0.17)", "band_gap_with_spin_orbit_eV": 4.84}, "measured": ["Measured on CaAl2S4 (Fddd): band gap 4.83 eV (single crystal, 13 K, optical absorption).", "Measured on CaAl2S4 (Fddd): band gap 4.63 eV (single crystal, 300 K, optical energy gap).", "Measured on CaAl2S4 (Fddd): optical gap 4.83 eV (at 13 K, by optical absorption, on a single crystal)."], "structure": {"cell": {"a": 5.938, "b": 10.189, "c": 10.188}, "sites": [["Ca", "4a", 0, 0, 0.25], ["Al", "8l", 0.0012, 0.2631, 0], ["S", "8k", 0.25, 0.25, 0.1674], ["S", "8l", 0.23, 0.9163, 0]], "relaxed_in": "r²SCAN", "starting_structure": "a calculated one from the Alexandria database"}, "ground_state": {"method": "r²SCAN", "program": "dft", "energy_above_hull_meV_per_atom": 14, "band_gap_eV": 4.11, "magnetic_order": "none"}, "notes_on_the_results": {"notes": ["At their nearest, the two edges' k-points lie 0.21 Å⁻¹ apart.", "Spin–orbit coupling doesn't change the gap in r²SCAN on this structure, and so is taken not to change HSE06's.", "The remaining notes are on the crystal's structure and ground state.", "The crystal lies 14 meV per atom above another structure of this formula, one from the Materials Project in space group Fddd."]}, "run_times": {"this_property": ["HSE06 single point with band energies (14 atoms, 24 k-points, bands at 8 k-points): 13 s on 16 vCPUs (AMD EPYC).", "r²SCAN+SOC single point with band energies (14 atoms, 32 k-points, with a search for the band edges over many further k-points): 11 s on 16 vCPUs (AMD EPYC).", "Together these used 6.4 vCPU-minutes.", "Of these, the runs added for a study of the band edges with spin–orbit coupling (methods run: r²SCAN+SOC) used 2.9 vCPU-minutes.", "A calculation may also rest on runs that weren't added for it."]}}